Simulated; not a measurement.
{"material": "amorphous Si₆₀B₄₀ at 2.215 g/cm³", "family": "covalent amorphous films", "design": {"base": "B", "second": "Si", "second_percent": 60, "third": null, "third_percent": 0, "fourth": null, "fourth_percent": 0, "packing": 94}, "nominal_atomic_percent": {"B": 40.0, "Si": 60.0}, "method": "One cell of this glass, which learned potentials quenched from the melt and DFT then relaxed. One cell's values scatter about the glass's. Springs hindered gas molecules from forming while it was hot, and where there is Si they also hinder any O from bonding to C or H. The density is an input. So fast a quench leaves far more dangling bonds than a real film has, and the composition may really crystallise or unmix. VASP then calculated the cells in r²SCAN+rVV10 at one k-point, without spin. A cell counts as relaxed if no force is over 0.15 eV/Å. A learned potential proposes how the ions follow a strain or a field, and directions in which it slides are pinned. That can leave one cell's modulus a fifth too high. The moduli are Voigt's averages, an upper bound. Neighbours are counted within 0.4 Å of the sum of their covalent radii but not across four-membered rings, and their means are over the atoms other than hydrogen. The mean bond length averages each kind of bond's median, and leaves out bonds to hydrogen. The formation energy is from the elements' crystals and molecules, whose runs had their own cutoff and k-meshes, with no correction. The electrons' responses are plain r²SCAN's. The spectrum is of independent electrons on a finer mesh, with the empty bands raised by HSE06's shift. The index is at 633 nm, from ε∞ in a finite field, with that spectrum's dispersion. A defect's absorption can pull a cell's index below √ε∞.", "check_against_measurements": {"summary": "Against measurements on deposited films, at their measured densities, this method's mean error, and its root-mean-square error in a change, were: Young's modulus 15% high and 31% (9 cases, and 4 with no value); index 31% high and 76% (10 cases, and 7 with no value); dielectric constant κ 4% low and 23% (13 cases, and 1 with no value). Over amorphous materials of all sorts, they were 1% high and 2% for 50 bond lengths, and 1% high and 13% for 53 coordination numbers. The index did no better than predicting no change. No formation energy or thermal conductivity was compared.", "properties": {"Young's modulus": {"bar": "missed, with an error in a change of 31%, against a bar of 22% and 143% for predicting no change", "least_change_taken_as_resolved": "37%"}, "dielectric constant κ": {"bar": "missed, with an error in a change of 23%, against a bar of 15% and 40% for predicting no change", "least_change_taken_as_resolved": "27%"}, "mean bond length": {"bar": "missed, with an error in a change of 2.7% among films, against a bar of 2% and 22% for predicting no change", "least_change_taken_as_resolved": "4%"}, "mean coordination number": {"bar": "missed, with an error in a change of 13% (15% among films), against a bar of 10% and 69% for predicting no change", "least_change_taken_as_resolved": "17%"}}, "failed": {"refractive index": "an error in a change of 76%, against a bar of 3.5% and 18% for predicting no change"}}, "atoms_in_the_cell": {"B": 40, "Si": 60}, "density_g_per_cm3": 2.215, "youngs_modulus_gpa": 124.314, "mean_coordination": 4.48, "mean_bond_length_angstrom": 2.118, "formation_energy_ev_per_atom": 0.32, "pressure_gpa": -5.534, "bulk_modulus_gpa": 82.165, "shear_modulus_gpa": 49.812, "failures": [], "structure_from_the_learned_potential": {"cubic_cell_side_angstrom": 11.665, "positions_angstrom": {"B": [[10.072, 3.811, 11.585], [3.952, 5.882, 5.222], [0.675, 3.931, 8.689], [10.161, 2.027, 11.583], [9.181, 5.578, 6.239], [2.419, 3.28, 5.317], [11.488, 8.545, 11.067], [11.09, 2.904, 1.127], [9.621, 11.324, 7.743], [10.244, 1.399, 1.58], [8.008, 0.527, 7.988], [9.443, 9.734, 8.895], [10.038, 4.28, 1.663], [2.799, 4.749, 4.418], [2.302, 3.403, 8.942], [7.442, 2.2, 7.829], [8.57, 2.768, 11.297], [1.024, 4.315, 5.213], [5.841, 1.087, 3.251], [8.663, 1.739, 2.376], [9.043, 9.56, 7.168], [10.468, 6.355, 7.093], [8.473, 4.173, 0.753], [3.444, 3.149, 3.965], [8.326, 11.112, 6.622], [9.142, 11.452, 9.387], [8.754, 1.226, 0.63], [10.977, 0.633, 7.166], [7.863, 9.053, 8.396], [6.367, 2.17, 4.558], [10.537, 11.076, 4.106], [7.708, 2.561, 1.142], [7.57, 1.1, 3.652], [9.221, 4.1, 5.382], [7.486, 6.347, 6.699], [10.46, 8.63, 9.746], [4.858, 2.315, 3.743], [8.792, 5.711, 7.863], [10.192, 2.813, 2.653], [8.563, 3.496, 2.371]], "Si": [[3.318, 8.919, 10.071], [6.207, 8.981, 2.088], [4.538, 10.381, 7.112], [3.187, 8.513, 7.803], [4.68, 1.412, 11.061], [5.14, 4.266, 1.082], [1.088, 9.091, 6.958], [4.033, 6.74, 10.68], [2.417, 2.082, 10.522], [6.359, 10.818, 3.559], [3.113, 6.207, 7.11], [0.974, 5.93, 3.993], [2.123, 1.298, 4.524], [8.631, 11.012, 11.341], [1.505, 2.644, 1.052], [11.075, 6.002, 2.127], [3.658, 4.914, 9.099], [7.835, 5.873, 4.702], [4.652, 10.644, 11.097], [10.949, 2.546, 8.079], [3.89, 7.804, 4.475], [10.669, 1.041, 9.946], [7.302, 2.811, 9.704], [5.766, 2.04, 1.422], [10.907, 3.264, 4.543], [7.712, 3.577, 4.174], [7.702, 7.204, 2.686], [11.331, 0.964, 5.188], [11.291, 4.903, 10.283], [1.404, 9.773, 11.105], [2.936, 4.373, 2.124], [5.307, 3.732, 10.362], [10.968, 9.128, 4.321], [8.915, 3.632, 7.441], [6.397, 7.162, 10.89], [2.958, 10.374, 1.19], [10.357, 9.626, 0.752], [6.709, 9.52, 11.527], [5.913, 2.787, 6.541], [3.857, 8.355, 2.185], [6.681, 10.663, 8.129], [0.488, 6.705, 0.113], [8.636, 11.44, 4.69], [10.541, 8.311, 6.563], [11.175, 11.432, 2.214], [9.906, 8.015, 2.489], [0.63, 5.239, 7.054], [7.706, 7.131, 8.917], [1.065, 11.386, 7.551], [5.593, 9.402, 5.304], [3.043, 0.456, 6.554], [3.383, 2.72, 7.106], [1.492, 8.214, 4.728], [1.171, 0.122, 9.916], [2.754, 6.538, 0.986], [1.791, 0.537, 2.252], [7.413, 8.401, 6.517], [10.196, 6.641, 9.147], [7.11, 5.665, 0.945], [5.802, 5.193, 5.962]]}}, "structure_relaxed_by_dft": {"cubic_cell_side_angstrom": 11.665, "positions_angstrom": {"B": [[10.063, 3.812, 11.576], [3.916, 5.891, 5.213], [0.711, 3.892, 8.754], [10.156, 2.022, 11.537], [9.169, 5.484, 6.236], [2.46, 3.253, 5.307], [11.46, 8.525, 11.057], [11.101, 2.902, 1.096], [9.639, 11.316, 7.871], [10.268, 1.385, 1.567], [7.994, 0.561, 8.006], [9.398, 9.721, 8.895], [10.037, 4.269, 1.664], [2.788, 4.737, 4.387], [2.324, 3.387, 8.919], [7.383, 2.219, 7.864], [8.57, 2.784, 11.286], [1.045, 4.26, 5.196], [5.906, 1.053, 3.275], [8.7, 1.722, 2.359], [9.051, 9.601, 7.139], [10.466, 6.334, 7.079], [8.471, 4.166, 0.753], [3.497, 3.168, 3.944], [8.424, 11.212, 6.64], [8.989, 11.437, 9.43], [8.755, 1.224, 0.622], [11.007, 0.663, 7.386], [7.847, 9.064, 8.365], [6.321, 2.158, 4.576], [10.6, 11.104, 4.197], [7.704, 2.548, 1.128], [7.569, 1.089, 3.626], [9.215, 4.062, 5.337], [7.478, 6.32, 6.717], [10.401, 8.629, 9.761], [4.94, 2.407, 3.542], [8.834, 5.674, 7.867], [10.209, 2.795, 2.637], [8.561, 3.488, 2.364]], "Si": [[3.31, 8.931, 10.065], [6.195, 8.989, 2.095], [4.557, 10.339, 7.161], [3.185, 8.482, 7.811], [4.648, 1.4, 11.068], [5.112, 4.308, 1.118], [1.096, 9.023, 6.954], [4.033, 6.765, 10.705], [2.396, 2.063, 10.483], [6.363, 10.789, 3.599], [3.105, 6.181, 7.124], [0.935, 5.894, 3.988], [2.256, 1.269, 4.497], [8.614, 10.998, 11.402], [1.51, 2.692, 1.016], [11.05, 6.003, 2.133], [3.642, 4.938, 9.149], [7.74, 5.835, 4.704], [4.668, 10.635, 11.044], [10.945, 2.651, 7.987], [3.897, 7.817, 4.467], [10.63, 0.989, 9.864], [7.276, 2.868, 9.723], [5.744, 2.066, 1.42], [10.932, 3.242, 4.536], [7.655, 3.587, 4.131], [7.671, 7.21, 2.706], [11.515, 0.983, 5.196], [11.301, 4.924, 10.299], [1.373, 9.772, 11.069], [2.908, 4.463, 2.083], [5.29, 3.762, 10.401], [10.956, 9.119, 4.295], [8.863, 3.61, 7.437], [6.408, 7.171, 10.862], [2.93, 10.445, 1.131], [10.377, 9.652, 0.778], [6.717, 9.499, 11.541], [5.856, 2.757, 6.562], [3.807, 8.447, 2.192], [6.684, 10.686, 8.24], [0.494, 6.718, 0.133], [8.688, 11.482, 4.704], [10.556, 8.291, 6.54], [11.246, 11.434, 2.253], [9.871, 8.026, 2.482], [0.635, 5.28, 6.972], [7.695, 7.132, 8.864], [1.114, 11.307, 7.452], [5.614, 9.364, 5.329], [3.097, 0.419, 6.537], [3.391, 2.677, 7.121], [1.444, 8.167, 4.675], [1.154, 0.103, 9.83], [2.747, 6.625, 0.993], [1.836, 0.59, 2.235], [7.443, 8.367, 6.508], [10.185, 6.64, 9.132], [7.108, 5.67, 0.932], [5.757, 5.161, 6.007]]}}, "run_times": ["melt and quenches on learned NEPs in LAMMPS, and an anneal on PET-MAD-S 1.6, 6 runs (100 atoms): 2,601 to 4,621 s each on 4 vCPUs (AMD EPYC, Intel Xeon).", "r²SCAN+rVV10 relaxation in VASP, 6 runs (100 atoms): 230 to 536 s each on 16 vCPUs (AMD EPYC, Intel Xeon).", "r²SCAN response to a field in VASP, with no result, 2 runs: 40 to 58 s each on 16 vCPUs (AMD EPYC, Intel Xeon).", "r²SCAN+rVV10 elastic constants in VASP, 6 runs (100 atoms): 469 to 842 s each on 16 vCPUs (AMD EPYC, Intel Xeon).", "HSE06 levels in VASP, 4 runs (100 atoms): 47 to 92 s each on 16 vCPUs (AMD EPYC, Intel Xeon).", "r²SCAN optical spectrum in VASP, 4 runs (100 atoms): 346 to 475 s each on 16 vCPUs (AMD EPYC, Intel Xeon).", "r²SCAN response to a field in VASP, 2 runs (100 atoms): 712 to 1,673 s each on 16 vCPUs (AMD EPYC, Intel Xeon).", "r²SCAN+rVV10 force constants in VASP, 2 runs (100 atoms): 405 to 495 s each on 16 vCPUs (AMD EPYC, Intel Xeon)."]}